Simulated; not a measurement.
{"formula": "Mg2Pd3Si", "space_group": "Cmmm", "property": "orbital make-up of the electronic states", "method": {"name": "r²SCAN, with Löwdin's projections of the states", "program": "our DFT code", "known_error": "In our tests on 61 crystals, our DFT code and VASP agreed within 0.05 eV on a centre and 1 point on a share nine times in ten, but another choice of orbitals often changes a share by 10 to 60% of itself, and typically moves a centre by 0.1 eV, or by 0.3 for an early metal's d and 0.7 for a metal's p."}, "notes": ["Our DFT code projects the states on free atoms' orbitals, made orthogonal by Löwdin's method, and our own script averages over energy, so counts and shares are approximate.", "A shell's centre is the mean energy of the middle 80% of its filled states, over all its element's atoms, and its marks are the means around their 10% and 90% points. Its count includes its share of the bonds, so a formally empty shell has one too.", "Energies are from the Fermi level, and states are counted down to −12 eV, or −17 for Si 3p. A shell may have gaps between its marks, so its centre is a mean and needn't be a level. Weight in a distant band can pull a mark far out, and the centre too.", "Densities of states are of both spins, and are converged to about 5%, except beside narrow peaks and in dips. Those at the Fermi level are averaged over about 0.1 eV, so beside a steep edge they take in its tail."], "caution": "Some of these results are doubtful; see the notes after them.", "structure": {"cell": {"a": 4.324, "b": 13.04, "c": 6.401}, "sites": [["Mg", "2a", 0, 0, 0], ["Mg", "2d", 0, 0, 0.5], ["Mg", "4i", 0, 0.334, 0], ["Pd", "4l", 0, 0.5, 0.2641], ["Pd", "8n", 0, 0.1772, 0.2821], ["Si", "4j", 0, 0.3437, 0.5]], "relaxed_in": "r²SCAN", "starting_structure": "a calculated one from the Alexandria database"}, "values": {"filled_shells": {"Pd 4d": {"electrons_per_atom": 9.5, "centre_eV": -3.68, "lower_mark_eV": -5.4, "upper_mark_eV": -2.2}, "Si 3p": {"electrons_per_atom": 3.1, "centre_eV": -4.3, "lower_mark_eV": -6.7, "upper_mark_eV": -0.7}}, "states_at_the_fermi_level_per_eV_per_atom": 0.34, "mean_states_per_eV_per_atom_in_ranges_from_the_fermi_level": {"−1.5 to 0 eV": 0.34, "−0.3 to 0 eV": 0.36, "0 to 0.3 eV": 0.33, "0 to 1.5 eV": 0.28}, "shares_at_the_fermi_level_percent": {"Pd 4d": 30, "Si 3p": 20, "the rest": 50}, "states_at_the_fermi_level_per_eV_per_atom_of_its_element": {"Pd 4d": 0.21, "Si 3p": 0.41}}, "ground_state": {"method": "r²SCAN", "program": "our DFT code", "energy_above_hull_meV_per_atom": 35, "magnetic_order": "none"}, "notes_on_the_results": {"notes": ["Within 1.5 eV of the Fermi level the density of states, per eV and atom and averaged over about 0.1 eV, is highest (0.44) at −0.90 eV. Within 1.5 eV of the Fermi level it is lowest (0.17) at −1.40 eV.", "The rest of the states lies in shells that aren't named, such as most elements' outer s, or in no orbital, as between the atoms. At the Fermi level it is so large that the named shells are a poor description. Most metals' empty p shells aren't projected on, so their neighbours' counts and shares take in part of that weight.", "The remaining notes are on the crystal's structure and ground state.", "Another structure of this formula, one built by analogy with a form of Mg₂Ni₃Si, in space group R-3m, lies 28 meV per atom below the crystal."]}, "run_times": {"this_property": ["Our DFT code, r²SCAN single point with density of states (12 atoms, 486 k-points, 2,560-point k-mesh for the density of states): 45 s on 16 vCPUs (Intel Xeon)."]}}